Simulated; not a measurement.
{"formula": "CsK2Ho(PO4)2", "space_group": "P-3m1", "property": "point defect", "of": {"defect": "Tb on Ho's site"}, "method": {"name": "DD-RSH-CAM supercell at one k-point, with the atoms held where r²SCAN left them after a search in PBEsol, and corrected for its size, with the 4f electrons of Tb held in the core, as many as Tb³⁺ has", "program": "VASP 6.6.1, with our DFT code for the band gap and the permittivities, and pydefect 0.10.1 for the correction", "known_error": "This sort of defect wasn't checked systematically, but donors' levels deeper than 0.1 eV were 0.4 eV from measured ones on average, and anion vacancies' 0.2 eV; any level at which the 4f shell of Tb gains or loses an electron is missing, and so is any charge that needs one."}, "notes": ["Charges from +2 to −2 were calculated, in a supercell of 56 atoms whose images lie 9.8 Å apart. There, at one mean-value k-point, away from Γ, VASP relaxed twelve defect structures with PBEsol, and then, with r²SCAN, the best at each charge that the defect held. A relaxation stops, often at its first step in the second functional, once it is predicted to gain under 4 meV more in the first or 8 meV in the second, and that gain is counted. One that runs out of steps may have up to 50 meV left. The size correction (after Kumagai and Oba) uses a static permittivity of 8.0 to 8.7 by axis.", "VASP then ran DD-RSH-CAM on two of the defect's structures and on the perfect cell, with the atoms held. Those are the states that were stable in r²SCAN or might become so, and the hybrid hasn't tested any other charge. The valence-band top is the perfect cell's highest level, moved by r²SCAN's step from its k-point to the true top, and the gap of 9.3 eV is DD-RSH-CAM's by our DFT code. The 4f electrons of Ho are held in the core, so any band edge, level or trapping that they would bring is left out. DD-RSH-CAM's share of exact exchange falls from 100% at short range to 37% at long range, which is the inverse of the crystal's electronic permittivity, and is half way between at 0.3 Å.", "The 4f electrons of Tb are held in the core, so any band edge, level or trapping that they would bring is left out.", "An electron that might trap itself beside it wasn't sought. Only the nearest neighbours are listed, so longer bonds may be left out.", "In our tests on nine oxides of Zn, Cd or main-group metals, DD-RSH-CAM's gap was always wider than the measured one, by 0.7 eV on average. So this gap may be too wide, and levels may lie nearer one edge or both than is given.", "The remaining notes are on the crystal's structure and ground state.", "Ho is calculated as trivalent, with its 4f electrons held in the core, so their moment and levels are left out. Its PAW file is pslibrary's, regenerated with an added f projector that was set by agreement with VASP.", "The gap in r²SCAN is usually too narrow, but the 4f levels that are left out, above all Pr's and Tb's, can really lie inside a wide gap, and make the real one narrower still."], "caution": "Some of these results are doubtful; see the notes after them.", "values": {"host_band_gap_eV": 9.28, "stable_charges": null, "transition_levels": [{"charges": "+1/0", "above_valence_band_eV": null, "below_conduction_band_eV": null}]}, "structure": {"cell": {"a": 5.651, "c": 7.955}, "sites": [["Cs", "1a", 0, 0, 0], ["K", "2d", "1/3", "2/3", 0.254], ["Ho", "1b", 0, 0, 0.5], ["P", "2d", "1/3", "2/3", 0.7313], ["O", "2d", "1/3", "2/3", 0.9214], ["O", "6i", 0.1849, 0.8151, 0.6624]], "relaxed_in": "r²SCAN", "starting_structure": "a measured one from the Crystallography Open Database"}, "ground_state": {"method": "r²SCAN", "program": "our DFT code", "energy_above_hull_meV_per_atom": 0, "magnetic_order_without_4f_moments": "none"}, "notes_on_the_results": {"notes": ["The study in r²SCAN has these doubts. A hole traps itself beside it by 1.07 eV, and in the perfect crystal by 1.04 eV, so the defect hardly binds it, and the energy and levels at a charge of +1 aren't counted. The hybrid ran only on its structures, so a level beside a charge of +1 isn't settled here either.", "As the Fermi level rises through the gap, the defect's charge seems to go from +1 to 0. (+1/0) isn't settled, and came out 1.95 eV above the valence-band top and 7.33 eV below the conduction-band bottom. No negative state was found to be stable in the gap.", "Counting from the valence-band top, the study from r²SCAN's energies, in HSE06's gap of 6.8 eV, has (+1/0) at 1.07 eV. That puts (+1/0) 5.73 eV below HSE06's conduction-band bottom. That study's energy at a charge of +1 isn't plain r²SCAN's, whose self-interaction tends to spread a carrier. The trapped hole's energy is taken from its orbital, as calculated in the same structure without that carrier. Not all of that study's levels are settled.", "At a charge of 0, it has 6 O at 2.24 Å, where Ho had 6 O at 2.22 Å. At a charge of +1, with one unpaired electron and 78% of the atoms' spin on one O, it has 6 O at 2.22 to 2.37 Å, where Ho had 6 O at 2.22 Å.", "At a charge of +1, DD-RSH-CAM leaves a force of 2.2 eV/Å, net of any in the perfect cell, on an atom, so that state might gain up to some tenths of an eV by relaxing. With self-interaction taken out, the study in r²SCAN traps a hole 1.07 eV from the valence-band top, at a charge of +1. Methods can differ by half an eV or more on such a carrier, even on one structure."]}, "run_times": {"this_property": ["Our DFT code, r²SCAN DFPT permittivity and Born charges with their ground state (14 atoms, 48 k-points): 30 s on 16 vCPUs (AMD EPYC).", "Our DFT code, RPA@r²SCAN dielectric matrix at one q-point with its ground state (14 atoms, 4 k-points, 918 empty bands, 150 eV screening cutoff): 7 s on 16 vCPUs (AMD EPYC).", "Our DFT code, DD-RSH-CAM single point (14 atoms, 36 k-points): 15 s on 16 vCPUs (AMD EPYC).", "Our DFT code, DD-RSH-CAM's screened stand-in single point with band energies (14 atoms, 36 k-points, bands at 1 k-point): 41 s on 16 vCPUs (Intel Xeon).", "Our DFT code, r²SCAN single point (14 atoms, 48 k-points): 7 s on 4 vCPUs (AMD EPYC).", "Our DFT code, HSE06 single point with band energies (14 atoms, 36 k-points, bands at 1 k-point): 33 s on 16 vCPUs (AMD EPYC).", "Our DFT code, r²SCAN single point with band energies (14 atoms, 100 k-points, bands at 4 k-points): 12 s on 4 vCPUs (AMD EPYC).", "Our DFT code, r²SCAN DFPT Γ-point phonons, permittivity and Born charges with their ground state (14 atoms, 48 k-points): 2.5 min on 16 vCPUs (AMD EPYC).", "pydefect, finite-size charge corrections, 14 runs: 2 to 3 s each on 4 vCPUs, summing to 30 s.", "Its runs, timed or not, include those on the perfect crystal, and the semilocal search for the defect's structures."]}}